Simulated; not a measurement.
{"title": "The residual resistivity of Mo (bcc) with Nb on sites of Mo, 25.0 for each 100 of all its sites", "composition, at.%": {"Mo": 75.0, "Nb": 25.0}, "the perfect crystal": "Mo (bcc), Im-3m (229)", "series": ["The residual resistivity of Mo (bcc) with Nb on sites of Mo", "The residual resistivity of Mo (bcc) with defects, about 25 for each 100 of all the crystal's sites", "The residual resistivity of metals with Nb on sites of the host, about 25 for each 100 of all the crystal's sites"], "method": "The Kubo–Greenwood formula, summed by our own script on the levels and velocities of plane-wave PAW DFT in VASP 6.6.1, in r²SCAN, PBEsol and LDA, all on structures that PBEsol relaxed at 400 eV on 2×2×2 k-points. Each method has one self-consistent run on each cell, on 8 other inequivalent k-points, at 400 eV, with a Gaussian smearing of 0.1 eV and the PBE PAW datasets Nb_pv and Mo. The runs have no spin, and no moments were tried. A periodic cell conducts perfectly by itself, so each one's conductivity, as a mean over directions, was summed with an added scattering rate η of 0.1 to 0.5 eV (a Lorentzian's half width), and fitted to 1/(ρ + aη) + cη. The result is the cells' mean ρ, and the extrapolation is our own. The atoms are at rest, so it leaves out phonons, as well as grain boundaries, surfaces, spin–orbit coupling and localisation beyond the cell.", "structures found by": "Three supercells of different shapes each had 200 Mo sites. In each, 50 random Mo atoms were replaced by Nb. Each cell was shaken and relaxed on the learned potential PET-MAD, and PBEsol then relaxed its atoms and its cell. The disorder is frozen in, and wasn't annealed. We didn't calculate whether the crystal would hold so much, or would hold it in this form, so a real film may instead have other defects, clusters or a second phase.", "our tests": "We compared about 680 of our results with about 3 defects for each 100 sites, in PBEsol, with the dilute limit by another method and program, which they needn't match exactly. In hosts with ample carriers, about 530 defects with no spin gave a median of 0.99 times that limit, with four fifths between 0.78 and 1.22 times, and all between 0.3 and 2.5. Another 70 weak scatterers, whose limit is under 5 µΩ·cm, gave 0.8 to 2.3 times, and 34 that were run with spin 0.2 to 1.9. In semimetals and other hosts with few carriers, 46 gave 0.1 to 3.3 times. That leaves out the cases that we call unresolved and ten whose guests lay in another place, and no larger amount was compared. The functionals share these errors, so their spread is no bound on them.", "lab check": "This method narrowly passed its lab check on crystals. r²SCAN (or PBEsol, for three with moments) was off by a factor of 1.32 on average, where our limit for passing is 1.35, against the measured residual resistivities of 21 crystals with 2 to 26% of vacancies or solutes. It gave 0.6 to 1.3 times the measured value, but 3.5 times for one nitride whose perfect crystal is unstable. It put in the right order all ten pairs that differ only in amount, and whose measured values differ by over 20%. None had interstitials or exchanged atoms, and none was of NiAl, TiN, Ru, Mo, Rh or Ir.", "doubts": ["Some of these results are doubtful; see the notes after them."], "results": {"r²SCAN": {"the residual resistivity, in µΩ·cm": 5.0, "the same from each cell alone, µΩ·cm": [5.1, 5.2, 4.6], "the same from η of 0.2 to 0.6 eV, µΩ·cm": 6.0, "the same for the perfect crystal, which should give zero, µΩ·cm": 0.1, "states at the Fermi level, per eV and atom": 0.47, "the perfect crystal's states there": 0.52}, "PBEsol": {"the residual resistivity, in µΩ·cm": 4.7, "the same from each cell alone, µΩ·cm": [4.8, 5.1, 4.3], "the same from η of 0.2 to 0.6 eV, µΩ·cm": 5.7, "the same for the perfect crystal, which should give zero, µΩ·cm": 0.1, "states at the Fermi level, per eV and atom": 0.51, "the perfect crystal's states there": 0.57}, "LDA": {"the residual resistivity, in µΩ·cm": 4.6, "the same from each cell alone, µΩ·cm": [4.6, 5.0, 4.2], "the same from η of 0.2 to 0.6 eV, µΩ·cm": 5.5, "the same for the perfect crystal, which should give zero, µΩ·cm": 0.1, "states at the Fermi level, per eV and atom": 0.52, "the perfect crystal's states there": 0.57}}, "the methods' range, as % of their mean": 8, "the resistivity over the number of defects for each 100 of all the sites, µΩ·cm": {"r²SCAN": 0.2, "PBEsol": 0.19, "LDA": 0.18}, "each element's rough share of the states at the Fermi level within the atoms' spheres, in r²SCAN, %": {"Mo": 76, "Nb": 24}, "the relaxed cells, in PBEsol": {"density, g/cm³": 10.0, "the perfect crystal's density, g/cm³": 10.5, "swelling over the perfect crystal with as many sites, % by volume (unsure by 0.5 points or more)": 3.7, "the largest principal strain of any cell against the perfect crystal, at equal volumes, % (unsure by up to 2 points)": 0.1, "rms move of the atoms from their sites, Å": 0.04, "shortest and typical distance from an atom of the first element to the nearest of the second, Å": {"Nb–Nb": [2.72, 2.77], "Nb–Mo": [2.67, 2.72], "Mo–Mo": [2.65, 2.69]}}, "the first cell": {"vectors, Å": [[-3.154, -6.32, -12.64], [3.155, -12.642, 6.321], [-14.226, -1.583, 4.749]], "atoms, Å": [["Nb", -11.08, -14.2, -4.76], ["Nb", -4.74, -7.89, -11.09], ["Nb", -9.5, -15.84, -3.15], ["Nb", -7.88, -14.22, -4.78], ["Nb", -3.17, -9.53, -9.48], ["Nb", -4.74, -14.24, -4.78], ["Nb", -15.78, -9.47, -6.32], ["Nb", -11.06, -7.92, -7.89], ["Nb", -14.24, -14.23, -1.58], ["Nb", -9.51, -12.59, -3.15], ["Nb", -6.35, -9.51, -6.32], ["Nb", -9.51, -15.81, 0.01], ["Nb", -7.89, -14.21, -1.56], ["Nb", -15.78, -9.48, -3.15], ["Nb", -4.77, -14.25, -1.6], ["Nb", -3.13, -12.65, -3.2], ["Nb", -3.17, -15.81, 0.0], ["Nb", 0.0, -15.78, -0.02], ["Nb", -12.64, -9.5, -3.17], ["Nb", -6.36, -6.34, -6.34], ["Nb", -4.75, -7.94, -4.7], ["Nb", -3.15, -6.31, -6.32], ["Nb", -9.5, -15.78, 3.14], ["Nb", -4.79, -11.04, -1.59], ["Nb", -3.14, -12.66, 0.03], ["Nb", -1.55, -11.05, -1.58], ["Nb", -14.21, -11.06, 1.57], ["Nb", -12.66, -6.32, -3.18], ["Nb", -11.01, -7.93, -1.57], ["Nb", -4.74, -4.74, -4.7], ["Nb", -3.14, -6.31, -3.11], ["Nb", -9.49, -15.8, 6.33], ["Nb", -4.78, -11.05, 1.62], ["Nb", -3.16, -9.42, 0.03], ["Nb", -4.73, -14.2, 4.75], ["Nb", 1.57, -11.04, 1.57], ["Nb", -12.67, -6.32, 0.04], ["Nb", -11.01, -4.75, -1.58], ["Nb", -12.64, -9.48, 3.21], ["Nb", -11.04, -7.9, 1.59], ["Nb", -6.31, -3.16, -3.14], ["Nb", -9.46, -9.49, 3.17], ["Nb", -11.1, -14.25, 7.93], ["Nb", -9.47, -12.62, 6.32], ["Nb", -1.58, -11.05, 4.76], ["Nb", -9.47, -3.17, 0.03], ["Nb", -9.51, -9.47, 6.32], ["Nb", -9.48, -12.64, 9.51], ["Nb", -7.87, -1.58, 1.6], ["Nb", -4.73, -1.59, 1.58], ["Mo", -9.5, -18.97, -3.16], ["Mo", -7.88, -17.4, -4.75], ["Mo", -6.32, -15.8, -6.33], ["Mo", -6.31, -18.96, -3.13], ["Mo", -4.73, -17.39, -4.74], ["Mo", -3.14, -15.8, -6.33], ["Mo", -1.61, -14.23, -7.91], ["Mo", -1.57, -17.38, -4.76], ["Mo", -14.26, -14.21, -4.72], ["Mo", -12.66, -12.62, -6.33], ["Mo", -14.24, -17.37, -1.55], ["Mo", -12.67, -15.82, -3.15], ["Mo", -9.49, -12.61, -6.36], ["Mo", -7.91, -11.08, -7.91], ["Mo", -6.32, -9.51, -9.46], ["Mo", -12.65, -18.95, 0.01], ["Mo", -11.08, -17.41, -1.56], ["Mo", -6.32, -12.63, -6.37], ["Mo", -4.75, -11.11, -7.92], ["Mo", -7.88, -17.42, -1.58], ["Mo", -6.31, -15.87, -3.16], ["Mo", -3.15, -12.64, -6.36], ["Mo", -1.59, -11.08, -7.91], ["Mo", -4.76, -17.41, -1.61], ["Mo", -3.13, -15.84, -3.18], ["Mo", -1.57, -14.26, -4.77], ["Mo", 0.0, -15.8, -3.18], ["Mo", -14.2, -7.91, -7.89], ["Mo", -14.2, -11.09, -4.75], ["Mo", -12.64, -9.5, -6.32], ["Mo", -12.66, -12.63, -3.16], ["Mo", -11.06, -11.05, -4.77], ["Mo", -9.48, -9.49, -6.3], ["Mo", -7.93, -7.92, -7.91], ["Mo", -6.32, -6.31, -9.48], ["Mo", -12.65, -15.81, 0.02], ["Mo", -11.12, -14.21, -1.56], ["Mo", -7.91, -11.05, -4.74], ["Mo", -4.74, -7.92, -7.93], ["Mo", -3.18, -6.28, -9.48], ["Mo", -11.11, -17.38, 1.56], ["Mo", -6.34, -12.61, -3.18], ["Mo", -4.74, -11.07, -4.76], ["Mo", -3.17, -9.51, -6.32], ["Mo", -7.89, -17.39, 1.56], ["Mo", -6.34, -15.84, 0.03], ["Mo", -1.58, -11.06, -4.77], ["Mo", -1.54, -14.23, -1.61], ["Mo", 0.02, -12.66, -3.18], ["Mo", -14.22, -7.87, -4.76], ["Mo", -12.65, -6.33, -6.32], ["Mo", -14.22, -11.1, -1.56], ["Mo", -11.04, -7.9, -4.76], ["Mo", -9.49, -6.32, -6.31], ["Mo", -12.63, -12.66, 0.01], ["Mo", -11.07, -11.07, -1.56], ["Mo", -9.47, -9.47, -3.17], ["Mo", -7.93, -7.91, -4.7], ["Mo", -4.74, -4.74, -7.97], ["Mo", -12.64, -15.79, 3.16], ["Mo", -11.09, -14.21, 1.59], ["Mo", -9.51, -12.63, 0.02], ["Mo", -7.92, -11.03, -1.56], ["Mo", -6.36, -9.47, -3.15], ["Mo", -7.9, -14.19, 1.58], ["Mo", -6.37, -12.64, 0.04], ["Mo", -3.15, -9.46, -3.17], ["Mo", -1.57, -7.91, -4.74], ["Mo", -6.32, -15.8, 3.14], ["Mo", -4.78, -14.22, 1.61], ["Mo", -1.55, -14.19, 1.61], ["Mo", 0.01, -12.65, 0.0], ["Mo", 1.57, -14.22, 1.58], ["Mo", -15.8, -6.31, -3.19], ["Mo", -14.24, -7.92, -1.55], ["Mo", -12.64, -9.51, 0.0], ["Mo", -9.45, -6.33, -3.18], ["Mo", -7.95, -4.76, -4.73], ["Mo", -12.61, -12.67, 3.17], ["Mo", -11.06, -11.1, 1.56], ["Mo", -9.45, -9.51, 0.0], ["Mo", -7.89, -7.91, -1.56], ["Mo", -6.35, -6.33, -3.1], ["Mo", -11.09, -14.22, 4.72], ["Mo", -9.48, -12.64, 3.15], ["Mo", -7.91, -11.07, 1.57], ["Mo", -6.35, -9.45, 0.01], ["Mo", -4.77, -7.88, -1.54], ["Mo", -1.55, -4.72, -4.71], ["Mo", -7.88, -14.18, 4.71], ["Mo", -6.35, -12.63, 3.17], ["Mo", -1.57, -7.86, -1.55], ["Mo", -3.15, -12.64, 3.18], ["Mo", -1.56, -11.04, 1.62], ["Mo", -0.01, -9.46, 0.02], ["Mo", -1.56, -14.2, 4.76], ["Mo", -0.01, -12.65, 3.16], ["Mo", -14.27, -4.74, -1.57], ["Mo", -14.24, -7.9, 1.62], ["Mo", -9.42, -6.33, 0.03], ["Mo", -7.87, -4.78, -1.56], ["Mo", -11.07, -11.06, 4.74], ["Mo", -7.87, -7.9, 1.57], ["Mo", -6.3, -6.33, 0.04], ["Mo", -4.72, -4.73, -1.51], ["Mo", -3.14, -3.14, -3.14], ["Mo", -7.86, -11.05, 4.73], ["Mo", -6.33, -9.46, 3.17], ["Mo", -4.74, -7.87, 1.61], ["Mo", -3.16, -6.3, 0.03], ["Mo", -1.56, -4.72, -1.55], ["Mo", -7.88, -14.22, 7.94], ["Mo", -6.33, -12.62, 6.32], ["Mo", -4.73, -11.04, 4.76], ["Mo", -3.17, -9.45, 3.18], ["Mo", -1.57, -7.87, 1.61], ["Mo", -0.02, -6.3, 0.03], ["Mo", -3.16, -12.62, 6.34], ["Mo", -0.02, -9.45, 3.17], ["Mo", 0.01, -12.63, 6.31], ["Mo", 1.56, -11.05, 4.76], ["Mo", -14.25, -4.75, 1.62], ["Mo", -12.65, -6.31, 3.2], ["Mo", -11.04, -4.75, 1.65], ["Mo", -12.66, -9.48, 6.35], ["Mo", -11.08, -7.85, 4.77], ["Mo", -9.46, -6.3, 3.19], ["Mo", -7.87, -4.77, 1.61], ["Mo", -6.29, -3.21, 0.01], ["Mo", -11.1, -11.03, 7.95], ["Mo", -7.87, -7.87, 4.73], ["Mo", -6.32, -6.33, 3.16], ["Mo", -4.74, -4.75, 1.6], ["Mo", -3.14, -3.19, -0.02], ["Mo", -1.59, -1.6, -1.58], ["Mo", -7.88, -11.06, 7.91], ["Mo", -6.32, -9.5, 6.29], ["Mo", -4.73, -7.9, 4.73], ["Mo", -3.17, -6.32, 3.15], ["Mo", -1.59, -4.76, 1.57], ["Mo", 0.01, -3.19, -0.02], ["Mo", -1.59, -7.91, 4.72], ["Mo", -0.02, -6.34, 3.16], ["Mo", -12.64, -3.18, 3.19], ["Mo", -12.64, -6.34, 6.32], ["Mo", -11.04, -4.74, 4.75], ["Mo", -9.5, -3.19, 3.18], ["Mo", -7.9, -4.75, 4.74], ["Mo", -6.31, -3.21, 3.18], ["Mo", 0.0, -18.95, -6.32]]}, "notes_on_the_results": {"doubts": ["In r²SCAN a higher range of η moves the value by over 20%."]}, "run_times": ["relaxations with the learned potential PET-MAD, and not DFT, 4 runs (200 atoms): 26 to 41 s each on 4 vCPUs (AMD EPYC).", "PBEsol relaxation, in VASP, 6 runs (200 atoms): 509 to 2,773 s each on 32 vCPUs (AMD EPYC, Intel Xeon).", "r²SCAN single point with optical matrix elements, in VASP, 6 runs (200 atoms): 2,181 to 5,392 s each on 32 vCPUs (AMD EPYC, Intel Xeon).", "PBEsol single point with optical matrix elements, in VASP, 6 runs (200 atoms): 1,168 to 4,856 s each on 32 vCPUs (AMD EPYC).", "LDA single point with optical matrix elements, in VASP, 6 runs (200 atoms): 1,130 to 3,657 s each on 32 vCPUs (AMD EPYC, Intel Xeon)."]}